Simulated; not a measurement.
{"formula": "ScSBr", "space_group": "Pmmn", "property": "refractive index and optical absorption", "method": {"name": "r²SCAN+rVV10 by independent particles, moved to HSE06's gap, without excitons, local fields, phonons or spin–orbit coupling", "program": "dft", "known_error": "In our tests on 54 crystals with direct gaps over 1.2 eV, it missed the refractive index measured below the gap by 3% on average, while Abbe numbers were about a quarter too high, and absorption near the edge was often only half the measured."}, "notes": ["Local fields would lower the index and the absorption most for light polarised perpendicular to its layers. In our tests on four layered semiconductors, that index less the one within the layers was 0.2 to 0.6 too high, so a large birefringence may be half the real one, and a small one many times too small or of the wrong sign.", "The onsets share the error of HSE06's gap. In our tests on 150 semiconductors to which it gave 1 to 4 eV, HSE06 missed the measured gap by 0.3 eV on average, and was up to about 1 eV too narrow in ionic ones.", "The remaining notes are on the crystal's structure and ground state.", "The gap in r²SCAN+rVV10 is typically 20 to 30% too narrow, by our tests."], "caution": "Some of these results are doubtful; see the notes after them.", "structure": {"origin_choice": 2, "cell": {"a": 3.755, "b": 5.094, "c": 7.941}, "sites": [["Sc", "2a", 0.25, 0.25, 0.1286], ["S", "2b", 0.25, 0.75, 0.093], ["Br", "2b", 0.25, 0.75, 0.6358]], "relaxed_in": "r²SCAN+rVV10", "starting_structure": "a calculated one, made by putting other elements into a structure from the Materials Project or the Crystallography Open Database and relaxing it with the learned potential PET-OMat"}, "values": {"refractive_index_at_long_wavelengths": 2.28, "electronic_permittivity": 5.19, "refractive_index_at_589_nm": 2.42, "refractive_index_at_589_nm_by_polarisation": {"along a": 2.45, "along b": 2.51, "along c": 2.29}, "birefringence_at_long_wavelengths": 0.151, "birefringence_at_589_nm": 0.221, "abbe_number": 12, "onset_of_direct_absorption_at_1_per_μm_eV": 3.37, "onset_above_band_gap_eV": 0.29, "onset_of_direct_absorption_at_10_per_μm_eV": 3.7, "direct_absorption_at_589_nm_per_μm": 0, "efficiency_of_an_ideal_solar_cell_0.5_μm_thick_by_direct_absorption_percent": 1.8}, "ground_state": {"method": "r²SCAN+rVV10", "program": "dft", "energy_above_hull_meV_per_atom": 0, "magnetic_order": "none"}, "notes_on_the_results": {"notes": ["Every transition is moved up by 0.72 eV, which makes the least direct gap 3.10 eV, as in HSE06. The band gap in HSE06 is 3.08 eV, and without phonons nothing is absorbed between the two.", "The transition across r²SCAN+rVV10's least direct gap, at Γ, is forbidden or nearly so: its Kane energy 2|p|²/m is under 0.01 eV. The first transition at that point whose mean Kane energy is 1 eV or more lies 0.24 eV higher.", "Some polarisation reaches 1 per μm at 3.34 eV, and at 3.71 eV all of them do, a spread of 0.37 eV. By axis, it is first reached at 3.42 eV along a, 3.34 eV along b and 3.71 eV along c.", "Up to 10 eV, the mean ε₂, smoothed by 0.1 eV, has peaks of 9.1 at 4.1 eV and 6.5 at 7.0 eV.", "Sunlight (AM1.5G) offers 1.5 mA/cm² above the band gap of 3.08 eV, of which a film 500 nm thick on a mirror, with no reflection at its front, absorbs 0.7. With only the radiative loss of a perfect absorber with that gap, a film's efficiency would be 1.8%.", "Spin–orbit coupling, which is left out, narrows the band gap by 0.05 eV, and may move the onsets by as much."]}, "run_times": {"this_property": ["HSE06 single point with band energies (6 atoms, 72 k-points, bands at 4 k-points): 8 s on 16 vCPUs (AMD EPYC).", "r²SCAN+rVV10 single point with independent-particle optics (6 atoms, 108 k-points, 63 bands, k·p interpolation between the k-points): 22 s on 4 vCPUs (AMD EPYC).", "r²SCAN+rVV10 single point with independent-particle optics (6 atoms, 108 k-points, 1 k-point for the optics, 22 empty bands): 8 s on 4 vCPUs (AMD EPYC).", "Together these used 4.1 vCPU-minutes."]}}